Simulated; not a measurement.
{"formula": "FeAsP", "space_group": "Pmn2_1", "property": "Pockels effect", "method": {"name": "r²SCAN perturbation theory for χ⁽²⁾, the Raman tensors, the Born charges and the vibrations at Γ, in a clamped cell at 0 K and at low optical frequency", "program": "The DFT code, with our own scripts for combining those by Veithen, Gonze and Ghosez's formula", "known_error": "In our tests on three crystals whose gaps in r²SCAN are under 1.5 eV, CdSe's r was 0.9 times the measured one, GaAs's 1.4 times, and CuCl's had the wrong sign."}, "notes": ["r is in Voigt's notation, with x, y and z along a, b and c. Symmetry gives the entries that aren't listed, and all change sign in the inverted crystal.", "Each largest value is over all polarisations of the light and directions of the field. The field's sense, which isn't given, is the one that makes r positive, and its parts' signs follow that.", "A field E changes the refractive index n by −n³rE/2.", "The remaining notes are on the crystal's structure and ground state.", "r²SCAN puts the magnetic metals Cr, Fe and Co too low in energy beside many of their compounds, so one that has been made can seem unstable, most of all where that element is among its competing phases."], "structure": {"cell": {"a": 2.797, "b": 5.095, "c": 5.797}, "sites": [["Fe", "2a", 0, 0.2327, 0], ["As", "2a", 0, 0.4207, 0.3725], ["P", "2a", 0, 0.0697, 0.6404]], "relaxed_in": "r²SCAN", "starting_structure": "a calculated one from the Alexandria database"}, "values": {"largest_r_pm_per_V": 0.89, "largest_n3r_pm_per_V": 84.9, "largest_n3r_over_the_permittivity_along_the_field_pm_per_V": 2.84, "of_the_largest_r": {"light_polarised": "at θ = 58° from z and φ = 90° from x", "field": "at θ = 26° from z and φ = 90° from x", "electrons_part_pm_per_V": 0.45, "ions_part_pm_per_V": 0.44, "clamped_permittivity_along_the_field": 29.9, "vibrations_that_give_most": [{"frequency_cm-1": 269, "part_pm_per_V": 0.29, "kinetic_energy": "56% on Fe and 40% on As"}, {"frequency_cm-1": 195, "part_pm_per_V": 0.06, "kinetic_energy": "78% on As, 12% on Fe and 10% on P"}]}, "of_the_largest_n3r": {"light_polarised": "at θ = 49° from z and φ = 90° from x", "field": "at θ = 30° from z and φ = 90° from x", "refractive_index": 4.578, "r_pm_per_V": 0.88, "electrons_part_pm_per_V": 0.45, "ions_part_pm_per_V": 0.43, "vibrations_that_give_most": [{"frequency_cm-1": 269, "part_pm_per_V": 0.25, "kinetic_energy": "56% on Fe and 40% on As"}, {"frequency_cm-1": 367, "part_pm_per_V": 0.1, "kinetic_energy": "84% on P"}]}, "r_pm_per_V": {"r23": -0.86, "r33": -0.64, "r13": -0.62, "r42": -0.45, "r51": -0.21}, "electrons_parts_pm_per_V": {"r23": -0.39, "r33": -0.23, "r13": -0.4, "r42": -0.36, "r51": -0.34}, "ions_parts_pm_per_V": {"r23": -0.47, "r33": -0.41, "r13": -0.22, "r42": -0.09, "r51": 0.13}, "refractive_indices_for_light_polarised": {"along a": 4.315, "along b": 4.484, "along c": 4.711}}, "ground_state": {"method": "r²SCAN", "program": "dft", "energy_above_hull_meV_per_atom": 31, "magnetic_order": "none"}, "notes_on_the_results": {"notes": ["The electrons' response keeps r²SCAN's own gap, which is about 0.6 eV on its k-mesh, though a mesh can miss the band edges. The cell is clamped, as above its acoustic resonances, so the part that a piezoelectric strain adds is left out.", "The ratio of n³r to the clamped permittivity along the field is largest for about the same light and field as n³r. That permittivity is 29.9.", "The remaining notes are on the crystal's structure and ground state.", "At its size, the gap in r²SCAN is typically 20 to 40% too narrow, by our tests, and can be under half the real one."]}, "run_times": {"this_property": ["r²SCAN DFPT Raman tensors and χ⁽²⁾ with their ground state (6 atoms, 160 k-points, 840-point k-mesh for the density and further k-points of its own for the field's response): 4.1 min on 16 vCPUs (Intel Xeon).", "r²SCAN DFPT Γ-point phonons, permittivity and Born charges with their ground state (6 atoms, 480 k-points, further k-points of its own for the field's response): 65 s on 16 vCPUs (Intel Xeon).", "Together these used 82 vCPU-minutes."]}}